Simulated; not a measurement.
{"formula": "In3Se", "space_group": "R-3m", "property": "relaxed structure and formation energy", "method": {"name": "r²SCAN+rVV10", "program": "dft", "known_error": "On compounds with a large volume per atom in our tests, it missed measured formation enthalpies by 0.06 eV per atom and volumes by 1.7% on average. Its competing phases and elements may have used one too. Put on one zero, their energies agreed within 0.13 meV per atom in nine of ten, but about one magnetic run in fifty ended in another state."}, "notes": ["A learned potential took the relaxation's first steps, and DFT finished it. No distortion of lower symmetry was looked for, except any that an order of spins or orbitals brings, so the crystal may be unstable against one.", "The hull is built from a list of measured and predicted phases of these elements, in the same method. Most of those were relaxed by a learned potential and then loosely by DFT, which in a few left the potential's cell as it was.", "The states at the Fermi level are averaged over about 0.1 eV.", "A label such as In1 counts that element's sites, in the structure's order.", "The formation energy is relative to fcc In and trigonal Se."], "structure": {"cell": {"a": 3.943, "c": 23.281}, "sites": [["In", "3a", 0, 0, 0], ["In", "6c", 0, 0, 0.2441], ["Se", "3b", 0, 0, 0.5]], "relaxed_in": "r²SCAN+rVV10", "before_relaxation": {"source": "a calculated one from the Alexandria database", "space_group": "R-3m", "cell": {"a": 3.981, "c": 24.544}, "sites": [["In", "3a", 0, 0, 0], ["In", "6c", 0, 0, 0.2411], ["Se", "3b", 0, 0, 0.5]]}}, "values": {"formation_energy_eV_per_atom": -0.277, "energy_above_hull_meV_per_atom": 50, "cohesive_energy_eV_per_atom": 2.94, "band_gap_eV": 0.0, "states_at_fermi_level_per_eV_per_atom": 0.35, "unenhanced_sommerfeld_coefficient_mJ_per_K2_per_mol_of_atoms": 0.83, "density_g_per_cm3": 6.73, "volume_Å3_per_atom": 26.13, "magnetic_order": "none", "dimensions_of_bonding": 3, "is_polar": false, "nearest_neighbours_Å": {"In–Se": 2.9, "In–In": 3.08}, "neighbours": {"In1": "6 In at 3.08 Å [octahedron, angles 80 to 100°]", "In2": "3 Se at 2.90 Å and 3 In at 3.08 Å", "Se": "6 In at 2.90 Å [SeIn₆ octahedron, angles 85 to 95°]"}, "lowest_mixture_of_other_formulas": [{"formula": "InSe", "space_group": "R3m", "share_of_atoms": 0.5, "formation_energy_eV_per_atom": -0.654, "structure_is_from": "the Materials Project"}, {"formula": "In", "share_of_atoms": 0.5}], "energy_above_that_mixture_meV_per_atom": 50}, "notes_on_the_results": {"notes": ["Another structure of this formula, one from the Materials Project in space group Pm-3m, lies 162 meV per atom above the crystal.", "No moments survive from a start with parallel spins."]}, "run_times": {"relaxation_and_ground_state": ["The learned potential PET-MAD, first guess at the structure, which DFT may not use (4 atoms): 15 s on 4 vCPUs (AMD EPYC).", "r²SCAN+rVV10 single point, 3 runs (4 atoms): from 6 s (392 k-points, light settings) to 7 s (392 k-points, spin-polarised, light settings) on 4 vCPUs (AMD EPYC), summing to 20 s.", "r²SCAN+rVV10 relaxation (4 atoms, 432 k-points, 6 steps): 12 s on 4 vCPUs (AMD EPYC).", "r²SCAN+rVV10 relaxation (4 atoms, 2,646 k-points, 5 steps): 15 s on 16 vCPUs (AMD EPYC).", "r²SCAN+rVV10 single point with band energies (4 atoms, 400 k-points, bands at 276 k-points): 14 s on 4 vCPUs (AMD EPYC).", "Together these used 8.1 vCPU-minutes."]}}